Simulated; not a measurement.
{"formula": "SrMnF6", "space_group": "R-3m", "property": "band gap and magnetic moments under pressure", "method": {"name": "r²SCAN+U (U = 1.7 eV on Mn), from cells of slightly less and more volume with the shape and atoms relaxed, at 0 K", "program": "dft", "known_error": "In our tests of r²SCAN on nine mostly stiff crystals without moments, the gap's dE/d ln V was on average 1.0 eV from the measured one and its dE/dP 7 meV per GPa, though a soft crystal's error per GPa can be many times that, and those tests say nothing of a magnet's slopes."}, "notes": ["The remaining notes are on the crystal's structure and ground state.", "In our tests on five chlorides and bromides, the gap in r²SCAN with a U was up to 1.5 eV too narrow. We have tested no fluoride, whose gap may be several eV too narrow.", "r²SCAN+U can choose the wrong magnetic order, or give one to a crystal that really has none."], "caution": "Some of these results are doubtful; see the notes after them.", "values": {"gap_slope_with_pressure_meV_per_GPa": 1.7, "gap_slope_with_log_volume_eV": -0.12, "least_direct_gap_slope_with_log_volume_eV": -0.42, "log_moment_slope_with_log_volume": 0.08, "hydrostatic_bulk_modulus_GPa": 67.5}, "structure": {"cell": {"a": 7.116, "c": 6.776}, "sites": [["Sr", "3a", 0, 0, 0], ["Mn", "3b", 0, 0, 0.5], ["F", "18h", 0.1168, 0.8832, 0.6614]], "relaxed_in": "r²SCAN+U (U = 1.7 eV on Mn)", "starting_structure": "a calculated one from the Materials Cloud three-dimensional crystals database, as copied in the data set Massive Atomic Diversity"}, "ground_state": {"method": "r²SCAN+U", "program": "dft", "energy_above_hull_meV_per_atom": 0, "band_gap_eV": 3.59, "magnetic_order": "ferromagnetic", "kind_of_order_is_decided_in_this_method": false}, "notes_on_the_results": {"notes": ["With 2% less and more volume (steps of 0.02 in ln V), and the shape and atoms relaxed, in the same magnetic order, the pressure changes by +1.43 and −1.27 GPa, which is a bulk modulus of 67.5 GPa. Each 1% of volume changes a by 0.37% and c by 0.25%.", "The r²SCAN+U gap changes by +3 meV when squeezed and by −2 meV when stretched, so dE/d ln V is −0.12 eV and dE/dP is 1.7 meV per GPa.", "The least direct gap changes by +9 meV when squeezed and by −8 meV when stretched, so its dE/d ln V is −0.42 eV and its dE/dP is 6.3 meV per GPa.", "The integral of the spin density's size, which is 0.41 μB per atom, changes by −0.16% when squeezed and by +0.16% when stretched, so d ln m/d ln V is 0.08. The net moment doesn't change.", "A slope of under 1 eV in the volume is within the method's error, so even its sign is unsure.", "The remaining notes are on the crystal's structure and ground state.", "The magnetic order is undecided, since the lowest states are too close to rank with confidence.", "The gap depends on the order: in r²SCAN+U and on the same k-points, another state, with opposed spins and no net moment, has a gap that is 0.13 eV wider."]}, "run_times": {"this_property": ["r²SCAN+U relaxation in a fixed cell, 5 runs (8 atoms, 432 k-points, spin-polarised): from 6 s (1 step) to 10 s (3 steps) on 16 vCPUs (AMD EPYC), summing to 38 s.", "r²SCAN+U single point with band energies, 3 runs (8 atoms, 432 k-points, spin-polarised): from 12 s to 13 s (both of those: bands at 39 k-points) on 4 vCPUs (AMD EPYC), summing to 37 s.", "Together these used 13 vCPU-minutes."]}}